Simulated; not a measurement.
{"material": "Nb2CS2", "space_group": "R-3m (166)", "method": "Plane-wave PAW DFT in our DFT code, on a perfect, fully ordered crystal, which may really be disordered, or stable only at another pressure or temperature. The main method, r²SCAN, relaxed it at 0 K within its space group, and searched its primitive cell for a lower electronic or magnetic state. Its Fermi surface is in r²SCAN, PBEsol, LAK (the meta-GGA of Lebeda, Aschebrock and Kümmel), HSE06 and r²SCAN with spin–orbit coupling, all from that structure and any moments, with no further search. Spin–orbit coupling is left out unless it's named. The interpolated bands were cut into sheets at a row of energies, for a thermal mean at 295 K, and Chambers's formula was summed over the electrons' semiclassical orbits on them, without magnetic breakdown. Except in any section on phonons, the scattering isn't calculated. Every state is assumed to have either the same mean free path λ or the same relaxation time, whose size then cancels from the weak-field Hall coefficient. The Hall tensors for assumed scattering in r²SCAN, PBEsol, LAK, HSE06 and r²SCAN with spin–orbit coupling, at 295 and 0 K, and any bands' parts of them, come instead from further runs, in which our own code summed the weak-field limit of Chambers's formula over the sheets' triangles, with no orbits. Those sheets were cut at the usual accuracy.", "definitions": "The Hall tensor R is that of E = (R B) × J, and is negative for electrons. Its mean is a third of its trace. The Hall density is 1/|eR|, from that mean, and counts the carriers only for a single round pocket. ρλ is the resistivity times an equal path, and its mean is that of the mean conductivity. The Hall mobility is the size of the mean R over the mean resistivity, so in an anisotropic metal it mixes directions. It's left out where the anisotropy is extreme, or puts it above the mobility for every choice of axes. The ballistic conductance is per area of the named plane. x lies along a, y in the plane of a and b, and z at right angles to both.", "tests": "Our tests, as shares of a Hall tensor's largest component (or of 0.5e-10 m³/C, if that is more), for assumed scattering: in the main method, finer meshes and sheets moved about 4,000 metals' tensors at 0 K by a median 0.3%, about one in 100 by over 10%, and the worst by 56%. Our own sum over the triangles stands in for the orbits where the usual sheets failed, where ρλ differs over tenfold between directions, or where the tensors at 0 and 295 K lie very far apart. In PBEsol, VASP with BoltzTraP2 repeated 131 cells of up to 8 atoms within a median 2.5% for equal paths and 5% for equal times, though a tenth were over about 20% off, and the worst 73%. The finer settings moved the mean transverse magnetoresistance at 100 T nm by a median 0.3% of itself and up to 20%, where it's over 0.001%. HSE06's k-mesh is twice as coarse as the others', and neither it nor the phonons' meshes were tested.", "lab_check": "Our Hall coefficients missed their lab check, which was fixed beforehand for equal paths. In 15 nonmagnetic compounds at room temperature, two of them silicides and none an aluminide, the main method's differed from the measured ones by a median 59%, with one sign wrong, and 5 of 14 elements' signs were wrong too. For equal times the compounds' differed by 57%, with no sign wrong. With the phonons' own scattering they differed by 39%, with no sign wrong, in the 14 that gave a value. Most of the measurements are of films or were read off figures, and three doubtful ones were left out. Other studies of three of our worst misses, which we looked for only afterwards, differ from those used by up to tenfold and lie nearer to ours, so these figures may overstate our errors up to twofold.", "doubts": ["Dispersion may matter to its structure, and was left out, so any weakly bound layers or chains may lie too far apart.", "Some of these results are doubtful; see the notes after them."], "with_the_phonons'_scattering": "Its phonons weren't calculated, so its stability is unchecked too.", "Hall_coefficient_at_295_K_for_assumed_scattering_1e-10_m3_C": {"r²SCAN": {"equal_mean_free_paths": {"field along a": 1.76, "field along c": -6.28, "mean": -0.919}, "equal_relaxation_times": {"field along a": 1.65, "field along c": -2.65, "mean": 0.217}}, "PBEsol": {"equal_mean_free_paths": {"field along a": 0.699, "field along c": -7.03, "mean": -1.88}, "equal_relaxation_times": {"field along a": 0.814, "field along c": -3.03, "mean": -0.466}}, "LAK": {"equal_mean_free_paths": {"field along a": 1.91, "field along c": -4.91, "mean": -0.364}, "equal_relaxation_times": {"field along a": 2.18, "field along c": -2.03, "mean": 0.772}}, "HSE06": {"equal_mean_free_paths": {"field along a": 2.41, "field along c": -5.52, "mean": -0.232}, "equal_relaxation_times": {"field along a": 2.25, "field along c": -2.34, "mean": 0.72}}, "r²SCAN with spin–orbit coupling": {"equal_mean_free_paths": {"field along a": 1.73, "field along c": -6.31, "mean": -0.952}, "equal_relaxation_times": {"field along a": 1.66, "field along c": -2.63, "mean": 0.228}}}, "its_mean_for_equal_paths": {"sign": "All 5 methods with a value have it negative, though they share that assumption.", "range_across_methods_1e-10_m3_C": 1.65, "as_percent_of_their_mean_size": 190.0, "equal_times_give_the_opposite_sign_in": ["r²SCAN", "LAK", "HSE06", "r²SCAN with spin–orbit coupling"]}, "from_that_mean": {"PBEsol": {"sign": "as of electrons", "Hall_density_1e22_per_cm3": 3.32, "Hall_density_per_atom": 0.553, "Hall_mobility_for_each_nm_of_path_cm2_V_s": 0.939}}, "by_band_in_r²SCAN_for_equal_paths": {"about": "The bands near the Fermi level, upwards in energy, but for those with next to no part. Two that a screw axis sticks together on a face of the zone count as one.", "bands": [{"percent_of_the_conductivity": 37.6, "part_of_the_mean_Hall_coefficient_1e-10_m3_C": 5.93}, {"percent_of_the_conductivity": 60.8, "part_of_the_mean_Hall_coefficient_1e-10_m3_C": -5.43}, {"percent_of_the_conductivity": 1.7, "part_of_the_mean_Hall_coefficient_1e-10_m3_C": -1.41}]}, "magnetoresistance": {"about": "The rise of the resistivity in a field, in % and to no finer than 0.001, for equal paths. It depends only on the field times the path. A mean is over fields and currents along x, y and z. These values have no lab check.", "transverse_mean": {"r²SCAN": {"100 T nm": 1.5, "1000 T nm": 53.0}, "PBEsol": {"100 T nm": 1.5, "1000 T nm": 52.0}, "LAK": {"100 T nm": 1.6, "1000 T nm": 54.0}, "HSE06": {"100 T nm": 1.5, "1000 T nm": 54.0}, "r²SCAN with spin–orbit coupling": {"100 T nm": 1.5, "1000 T nm": 53.0}}, "longitudinal_mean": {"r²SCAN": {"100 T nm": 0.75, "1000 T nm": 21.0}, "PBEsol": {"100 T nm": 0.76, "1000 T nm": 21.0}, "LAK": {"100 T nm": 0.76, "1000 T nm": 20.0}, "HSE06": {"100 T nm": 0.78, "1000 T nm": 21.0}, "r²SCAN with spin–orbit coupling": {"100 T nm": 0.75, "1000 T nm": 21.0}}, "in_r²SCAN_at_100_T_nm": {"field along x": {"current along x": 0.24, "current along y": 0.47, "current along z": 1.5}, "field along y": {"current along x": 0.47, "current along y": 0.22, "current along z": 1.5}, "field along z": {"current along x": 2.5, "current along y": 2.5, "current along z": 1.8}}}, "Fermi_surface": {"r²SCAN": {"rho_lambda_1e-16_ohm_m2": {"along a": 13.4, "along c": 175.0, "mean": 19.4}, "mean_speed_1e5_m_s": 5.92, "ballistic_conductance_1e15_S_m2": {"(0001)": 0.123, "(10-10)": 0.481, "(11-20)": 0.487, "(10-11)": 0.48}}, "PBEsol": {"rho_lambda_1e-16_ohm_m2": {"along a": 14.0, "along c": 147.0, "mean": 20.0}, "mean_speed_1e5_m_s": 5.71, "ballistic_conductance_1e15_S_m2": {"(0001)": 0.136, "(10-10)": 0.463, "(11-20)": 0.47, "(10-11)": 0.462}}, "LAK": {"rho_lambda_1e-16_ohm_m2": {"along a": 13.1, "along c": 183.0, "mean": 18.9}, "mean_speed_1e5_m_s": 5.93, "ballistic_conductance_1e15_S_m2": {"(0001)": 0.12, "(10-10)": 0.494, "(11-20)": 0.499, "(10-11)": 0.493}}, "HSE06": {"rho_lambda_1e-16_ohm_m2": {"along a": 13.3, "along c": 221.0, "mean": 19.3}, "mean_speed_1e5_m_s": 6.85, "ballistic_conductance_1e15_S_m2": {"(0001)": 0.108, "(10-10)": 0.485, "(11-20)": 0.49, "(10-11)": 0.483}}, "r²SCAN with spin–orbit coupling": {"rho_lambda_1e-16_ohm_m2": {"along a": 13.4, "along c": 176.0, "mean": 19.4}, "mean_speed_1e5_m_s": 5.9, "ballistic_conductance_1e15_S_m2": {"(0001)": 0.122, "(10-10)": 0.48, "(11-20)": 0.485, "(10-11)": 0.479}}}, "at_0_K": {"Hall_coefficient_1e-10_m3_C": {"r²SCAN": {"equal_mean_free_paths": {"field along a": 2.31, "field along c": -6.62, "mean": -0.67}, "equal_relaxation_times": {"field along a": 1.81, "field along c": -2.77, "mean": 0.286}}}, "largest_change_of_a_component_with_finer_meshes_and_sheets_in_r²SCAN": {"equal_mean_free_paths": {"1e-10_m3_C": 0.007, "percent_of_the_largest_component": 0.1}, "equal_relaxation_times": {"1e-10_m3_C": 0.005, "percent_of_the_largest_component": 0.2}}}, "copper_calculated_likewise": {"Hall_coefficient_at_295_K_1e-10_m3_C": {"with_the_phonons'_scattering": {"r²SCAN": -0.399, "PBEsol": -0.389, "RPBE": -0.477}, "equal_mean_free_paths": {"r²SCAN": -0.357, "PBEsol": -0.358, "LAK": -0.35, "HSE06": -0.375}, "equal_relaxation_times": {"r²SCAN": -0.452, "PBEsol": -0.453, "LAK": -0.444, "HSE06": -0.472}}, "transverse_magnetoresistance_at_100_T_nm_percent": {"r²SCAN": 0.027, "PBEsol": 0.027, "LAK": 0.027, "HSE06": 0.028}}, "structure_in_r²SCAN": {"conventional_cell": {"lengths_A": [3.2915, 3.2915, 26.5852], "angles_deg": [90.0, 90.0, 120.0]}, "primitive_vectors_A": [[1.6458, 0.9502, 8.8617], [-1.6458, 0.9502, 8.8617], [0.0, -1.9004, 8.8617]], "fractional_sites": [["Nb", 0.3781, 0.3781, 0.3781], ["Nb", 0.6219, 0.6219, 0.6219], ["C", 0.0, 0.0, 0.0], ["S", 0.2278, 0.2278, 0.2278], ["S", 0.7722, 0.7722, 0.7722]]}, "notes_on_the_results": {"doubts": ["The mean Hall coefficient's sign depends on the scattering: r²SCAN's for equal paths is the opposite of that for equal times, and so may be wrong.", "In r²SCAN its bands' parts of the mean Hall coefficient for equal paths nearly cancel, so unequal scattering could change even its sign.", "In r²SCAN its ρλ differs 13-fold between directions, so a polycrystal's Hall coefficient can lie far from this mean."]}, "run_times": ["r²SCAN relaxation of the crystal, with a search for lower electronic states, in our DFT code (5 atoms): 111 s on 32 vCPUs (AMD EPYC).", "r²SCAN Fermi sheets at 295 K, with their orbits in a magnetic field, in our DFT code (5 atoms): 150 s on 16 vCPUs (Intel Xeon).", "r²SCAN Fermi sheets at 0 K, with their orbits in a magnetic field, in our DFT code, 2 runs (5 atoms): 64 s each on 16 vCPUs (AMD EPYC, Intel Xeon).", "PBEsol Fermi sheets at 295 K, with their orbits in a magnetic field, in our DFT code (5 atoms): 108 s on 16 vCPUs (Intel Xeon).", "LAK Fermi sheets at 295 K, with their orbits in a magnetic field, in our DFT code (5 atoms): 91 s on 16 vCPUs (Intel Xeon).", "HSE06 Fermi sheets at 295 K, with their orbits in a magnetic field, in our DFT code (5 atoms): 353 s on 16 vCPUs (Intel Xeon).", "r²SCAN with spin–orbit coupling Fermi sheets at 295 K, with their orbits in a magnetic field, in our DFT code (5 atoms): 84 s on 16 vCPUs (AMD EPYC).", "r²SCAN Fermi sheets at 295 K, for the sum over their triangles, in our DFT code (5 atoms): 122 s on 16 vCPUs (Intel Xeon).", "PBEsol Fermi sheets at 295 K, for the sum over their triangles, in our DFT code (5 atoms): 58 s on 16 vCPUs (AMD EPYC).", "LAK Fermi sheets at 295 K, for the sum over their triangles, in our DFT code (5 atoms): 121 s on 16 vCPUs (Intel Xeon).", "HSE06 Fermi sheets at 295 K, for the sum over their triangles, in our DFT code (5 atoms): 241 s on 16 vCPUs (AMD EPYC).", "r²SCAN with spin–orbit coupling Fermi sheets at 295 K, for the sum over their triangles, in our DFT code (5 atoms): 343 s on 16 vCPUs (Intel Xeon).", "r²SCAN Fermi sheets at 0 K, for the sum over their triangles, in our DFT code (5 atoms): 31 s on 16 vCPUs (AMD EPYC)."]}